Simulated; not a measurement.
{"formula": "U6O11", "space_group": "Cm", "property": "magnetic ground state among collinear orders", "method": {"name": "r²SCAN+U (U = 1 eV on uranium)", "program": "dft", "known_error": "On oxides and halides of Ce and uranium we have tested it on only two measured magnets, which are too few to give its error. Its competing phases and elements may have used any of our builds. Put on one zero, their energies agreed within 0.13 meV per atom in nine of ten, but about one magnetic run in fifty ended in another state."}, "notes": ["The moments are spins alone, and a site's is that within a sphere whose radius is about 0.4 of its atom's shortest bond.", "A label such as U1 counts that element's sites, in the structure's order.", "The values with spin–orbit coupling rest on a further run, with no atom moved and the spins started along c. All the others leave it out. A small change in an actinide's spin doesn't show that the coupling matters little.", "The moments on uranium are the spins alone, without the orbital moment, which opposes the spin and is usually as large or larger. The real moments on uranium, and their order, may be quite different, or they may vanish.", "In our tests on UO₂, CeO₂ and CeF₃, the gap in r²SCAN+U was about 1 to 3 eV too narrow (against the measured gaps in Chen and Kaltsoyannis, J. Phys. Chem. C 126, 11426, 2022; Lukens et al., Chemical Science, 2023; and Itoh et al., Journal of Luminescence, 2009)."], "caution": "Some of these results are doubtful; see the notes after them.", "structure": {"cell": {"a": 6.842, "b": 11.691, "c": 6.712, "beta": 110}, "sites": [["U", "2a", 0, 0, 0], ["U", "2a", 0.4808, 0, 0.4784], ["U", "4b", 0.0026, 0.1772, 0.4826], ["U", "4b", 0.4995, 0.1637, 0.9808], ["O", "2a", 0.0942, 0, 0.3599], ["O", "2a", 0.3665, 0, 0.1026], ["O", "2a", 0.6402, 0, 0.8523], ["O", "4b", 0.1006, 0.1625, 0.8339], ["O", "4b", 0.1471, 0.3524, 0.3856], ["O", "4b", 0.3641, 0.1614, 0.5942], ["O", "4b", 0.3798, 0.3173, 0.1207]], "relaxed_in": "r²SCAN+U (U = 1 eV on uranium)", "starting_structure": "a calculated one from the Materials Project"}, "values": {"magnetic_order": "ferromagnetic", "kind_of_order_is_decided_in_this_method": true, "net_moment_μB_per_formula_unit": 14.0, "magnetisation_T": 0.65, "site_moments_μB": {"U1": 2.04, "U2": 1.73, "U3": 1.72, "U4": 2.05, "O3": -0.04, "O4": -0.04, "O7": -0.04}, "with_spin_orbit": {"sizes_of_spin_moments_μB": {"U": {"from": 1.63, "to": 1.94}}, "net_spin_moment_μB_per_formula_unit": 13.39}, "without_it_on_the_same_k_points": {"sizes_of_spin_moments_μB": {"U": {"from": 1.72, "to": 2.05}}, "net_spin_moment_μB_per_formula_unit": 14.0}, "list_of_orders": [{"order": "parallel spins", "energy_meV_per_magnetic_atom": 0}, {"order": "spins opposed in all of the U1–U2 pairs at 3.73 Å, none of the U2–U3 pairs at 3.78 Å, none of the U3–U3 pairs at 3.82 Å and half of the U3–U4 pairs at 3.84 Å", "energy_meV_per_magnetic_atom": 4.0}, {"order": "spins opposed in none of the U1–U2 pairs at 3.73 Å, none of the U2–U3 pairs at 3.78 Å, half of the U3–U3 pairs at 3.82 Å and half of the U3–U4 pairs at 3.84 Å", "energy_meV_per_magnetic_atom": 6.7}]}, "ground_state": {"method": "r²SCAN+U", "program": "dft", "energy_above_hull_meV_per_atom": 32}, "notes_on_the_results": {"notes": ["By their coarse meshes of k-points, the list's energies can be several meV off.", "The lowest calculated mixture of competing phases rests on the fitted energy of U, with which that metal's compounds can be off by 1 eV for each of its atoms. Alloys and other metal-rich compounds of U are left out in r²SCAN+U, and one of them might lower the mixture.", "This is the lowest state found from 35 collinear starts. The list's distances and energies, per U, are from rougher runs with fewer k-points, on the structure relaxed from parallel spins. With the two compared states relaxed and with the full k-points, the best other state of short period (spins opposed in all of the U1–U2 pairs at 3.73 Å, all of U2–U3 at 3.78 Å, none of U3–U3 at 3.82 Å and none of U3–U4 at 3.84 Å) lies 8.8 meV per U higher. An order that turns over less often, as with two layers up and two down, or unevenly, as with one spin in four, lies closer to parallel spins, at +4.0 meV per U with the full k-points, but isn't counted as the best other state. At least one more order whose period is longer than the shortest in its direction lies closer too, and isn't counted either. The list leaves out further states, from +10.0 up.", "The electrons with a U may settle in several states, and this is the lowest that a search found in this cell."]}}